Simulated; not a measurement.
{"formula": "Rh2ZnGa", "space_group": "Pmma", "property": "electric field gradients and quadrupole couplings", "method": {"name": "r²SCAN", "program": "dft", "known_error": "In our tests on 74 crystals, 83 quadrupole couplings of various elements lay typically 10% from the measured ones, and within 25% four times in five, though small ones can be far off."}, "notes": ["The gradients are for atoms at rest. Vzz is the tensor's principal value of largest size. A coupling is the size of eQVzz/h, for the isotope's tabulated quadrupole moment Q (Stone, IAEA, INDC(NDS)-0833, 2021). A site's number counts its element's sites in the structure's order."], "caution": "Some of these results are doubtful; see the notes after them.", "structure": {"cell": {"a": 4.235, "b": 2.99, "c": 8.449}, "sites": [["Rh", "2e", 0.25, 0, 0.1197], ["Rh", "2e", 0.25, 0, 0.6302], ["Zn", "2f", 0.25, 0.5, 0.3792], ["Ga", "2f", 0.25, 0.5, 0.8705]], "relaxed_in": "r²SCAN", "starting_structure": "a calculated one from the Alexandria database"}, "values": {"sites": {"Rh1": {"Vzz_1e21_V_per_m2": -1.3, "asymmetry": 0.89}, "Rh2": {"Vzz_1e21_V_per_m2": 1.77, "asymmetry": 0.23}, "Zn": {"Vzz_1e21_V_per_m2": 0.93, "asymmetry": 0.22, "isotope": "67Zn", "quadrupole_coupling_size_MHz": 2.73, "highest_NQR_line_MHz": 0.812}, "Ga": {"Vzz_1e21_V_per_m2": -1.33, "asymmetry": 0.32, "Vzz_axis": "along c", "isotope": "69Ga", "quadrupole_coupling_size_MHz": 5.51, "highest_NQR_line_MHz": 2.81}}}, "ground_state": {"method": "r²SCAN", "program": "dft", "energy_above_hull_meV_per_atom": 16, "magnetic_order": "none"}, "notes_on_the_results": {"notes": ["By Löwdin's projections, Ga's p orbital along the axis of Vzz holds 0.80 electrons, and the two across it 0.75 each on average. These counts move charge from anions to cations, so they compare only between sites with like neighbours, and to about 0.03 electron. In our tests an imbalance of under 0.2 electron followed the gradient poorly.", "At Rh1, Rh2 and Zn, a coarser mesh of k-points may change the gradient by up to a quarter, or by 0.04 × 10²¹ V/m² where it is small.", "Where the asymmetry is near 1, Vzz's sign and axis say little.", "The remaining notes are on the crystal's structure and ground state.", "The crystal lies 16 meV per atom above another structure of this formula, one from the Materials Project in space group Fm-3m."]}, "run_times": {"this_property": ["r²SCAN single point with electric field gradients, 2 runs (8 atoms): 13 s (1,728 k-points) and 38 s (3,640 k-points) on 16 vCPUs (Intel Xeon).", "r²SCAN single point (8 atoms, 840 k-points): 63 s on 4 vCPUs (Intel Xeon).", "Together these used 18 vCPU-minutes."]}}